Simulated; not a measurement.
{"formula": "Y2S3", "space_group": "R-3c", "property": "spin–orbit splittings at the band edges", "method": {"name": "r²SCAN with spin–orbit coupling", "program": "dft", "known_error": "In our tests on 11 semiconductors with no atom heavier than tellurium, r²SCAN's split-off energies were typically 5% under the measured ones (in Carrier and Wei, arXiv:cond-mat/0403409), while its gaps are usually too narrow, and its spin splittings have had only one test against measurement (Sakano et al., arXiv:1205.3005)."}, "notes": ["The bands, and so the gap, were made self-consistent with spin–orbit coupling, with no atom moved.", "The crystal has an inversion, which with time reversal keeps every level twofold, so no band's spins are split.", "Coordinates of k are in the reciprocal axes of the conventional cell.", "The remaining notes are on the crystal's structure and ground state.", "The gap in r²SCAN+rVV10 is typically 20 to 30% too narrow, by our tests."], "caution": "The crystal's structure or ground state is in some doubt; see the notes after the results.", "structure": {"cell": {"a": 6.875, "c": 18.439}, "sites": [["Y", "12c", 0, 0, 0.1493], ["S", "18e", 0.3013, 0, 0.25]], "relaxed_in": "r²SCAN+rVV10", "starting_structure": "a calculated one from the Alexandria database"}, "values": {"r²SCAN_gap_without_the_coupling_eV": 2.85, "r²SCAN_gap_with_the_coupling_eV": 2.83, "valence_top_at": "Γ", "conduction_bottom_at": "near k = (0.3, 0.3, 0)", "valence_split_off_energy_eV": 0.11, "valence_spin_splitting_meV": 0, "valence_spin_splitting_coefficient_α_eV_Å": 0, "conduction_spin_splitting_meV": 0, "conduction_spin_splitting_coefficient_α_eV_Å": 0}, "measured": ["Measured on Y2S3 (monoclinic, P21/m): band gap 2.58 eV."], "ground_state": {"method": "r²SCAN+rVV10", "program": "dft", "energy_above_hull_meV_per_atom": 31, "magnetic_order": "none"}, "notes_on_the_results": {"notes": ["Without the coupling, the valence edge at Γ has three levels within 68 meV. With it, the second pair of levels there lies 53 meV lower than the first, and the third 143 meV lower. That fits one threefold level which the crystal field has split, with a split-off energy of 105 meV, though the levels' orbitals weren't examined.", "Without the coupling, the conduction edge isn't a threefold level that lies clear of the other bands, so it gets no split-off energy.", "The remaining notes are on the crystal's structure and ground state.", "The crystal lies 31 meV per atom above another structure of this formula, one from the Materials Project in space group Pnma.", "Another structure of this formula, a measured one (COD 4030479) in space group P2_1/m, lies 21 meV per atom below the crystal."]}, "run_times": {"this_property": ["r²SCAN single point, 2 runs (10 atoms): 8 s (50 k-points) and 15 s (196 k-points) on 4 vCPUs (Intel Xeon).", "r²SCAN single point with band energies, 2 runs (10 atoms, 50 k-points): 12 s (bands at 26 k-points) and 13 s (bands at 33 k-points) on 4 vCPUs (Intel Xeon).", "r²SCAN+SOC single point with band energies (10 atoms, 50 k-points, with a search for the band edges over many further k-points): 9 s on 16 vCPUs (Intel Xeon).", "Together these used 5.6 vCPU-minutes."]}}